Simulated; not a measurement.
{"series": "A free film of brookite (Pbca) TiO2 with (210) faces, 4 layers of cations thick, at its crystal's own lattice, with n × (H2O taken up) on each face of the cell", "what_changes": "the number n", "about": "These values are gathered from the members' own records, and the series may have further members that aren't given here. A pair of members is compared in the methods that have both. The methods disagree on it if two put it in opposite orders, each by more than any stated margin, and it's otherwise too close to tell if one is within that margin. Signs are counted likewise. A percentage is null where the mean size is within the margin. Agreement between methods doesn't show that they're right.", "quantities": [{"quantity": "the mean surface energy of its two faces, against free H2O at 0 K, in J/m²", "methods_and_checks": ["Single points, in VASP unless another code is named, on r²SCAN+rVV10 structures that the learned potential PET-MAD searched, at 0 K with static nuclei. One-shot HSE06 is HSE06's energy and levels on r²SCAN+rVV10's orbitals, without self-consistency. r²SCAN+rVV10's adsorption energies of water, with no vibrations, against 10 heats measured on oxides' powders: 39% off on average (our mark is 25%), and 10 are too large in size; the changes between them are 59% off (mark 50%), and 26 of 33 go the right way. This missed our marks. r²SCAN+rVV10's adsorption energies of water and ammonia, with no vibrations, against 6 from thermal desorption off single faces of TiO2 and MgO: 24% off on average (our mark is 25%), and 5 are too large in size; the changes between them are 40% off (mark 50%), and 6 of 6 go the right way. This met our marks. r²SCAN+rVV10's surface energies with water, against 7 measured on powders: 62% off on average (our mark is 25%), and 0 are too large in size; the changes between them are 92% off (mark 50%), and 13 of 17 go the right way. This missed our marks. A search with twice the effort, from another seed, found a lower form, by over 0.02 J/m², in 3 of 34 films with an ending or moved ions that keep their phase. The largest gain was 0.09 J/m², or 8% of their mean surface energy. The records give the forms so found, but a film with no such start may have missed as much."], "members": [{"member": "n = 4", "r²SCAN+rVV10": -0.054, "r²SCAN": -0.125, "PBEsol": -0.215, "LDA": -0.35, "one-shot HSE06": -0.079}, {"member": "n = 7", "note": "Some of its molecules are on no cation, and its levels depend on how those are turned, so they aren't compared.", "r²SCAN+rVV10": -0.552, "r²SCAN": -0.558, "PBEsol": -0.683, "LDA": -1.032, "one-shot HSE06": -0.459}], "agreement": {"margin": 0.02, "all methods": {"on_each_member's_sign": {"agree": 2, "disagree": 0}, "on_each_pair's_order": {"agree": 1, "disagree": 0}}, "r²SCAN against r²SCAN+rVV10": {"on_each_member's_sign": {"agree": 2, "disagree": 0}, "on_each_pair's_order": {"agree": 1, "disagree": 0}, "mean_difference": -0.0385, "mean_absolute_difference_as_percent_of_the_mean_size": 12.7, "mean_absolute_difference_in_changes_between_members_as_percent_of_their_mean_size": 13.1}, "PBEsol against r²SCAN+rVV10": {"on_each_member's_sign": {"agree": 2, "disagree": 0}, "on_each_pair's_order": {"agree": 1, "disagree": 0}, "mean_difference": -0.146, "mean_absolute_difference_as_percent_of_the_mean_size": 48.2, "mean_absolute_difference_in_changes_between_members_as_percent_of_their_mean_size": 6.0}, "LDA against r²SCAN+rVV10": {"on_each_member's_sign": {"agree": 2, "disagree": 0}, "on_each_pair's_order": {"agree": 1, "disagree": 0}, "mean_difference": -0.388, "mean_absolute_difference_as_percent_of_the_mean_size": 128.1, "mean_absolute_difference_in_changes_between_members_as_percent_of_their_mean_size": 36.9}, "one-shot HSE06 against r²SCAN+rVV10": {"on_each_member's_sign": {"agree": 2, "disagree": 0}, "on_each_pair's_order": {"agree": 1, "disagree": 0}, "mean_difference": 0.034, "mean_absolute_difference_as_percent_of_the_mean_size": 19.5, "mean_absolute_difference_in_changes_between_members_as_percent_of_their_mean_size": 23.7}}}, {"quantity": "the film's energy over the compound's usual crystal, against free H2O at 0 K, in meV per cation", "methods_and_checks": ["Single points, in VASP unless another code is named, on r²SCAN+rVV10 structures that the learned potential PET-MAD searched, at 0 K with static nuclei. One-shot HSE06 is HSE06's energy and levels on r²SCAN+rVV10's orbitals, without self-consistency. r²SCAN+rVV10's adsorption energies of water, with no vibrations, against 10 heats measured on oxides' powders: 39% off on average (our mark is 25%), and 10 are too large in size; the changes between them are 59% off (mark 50%), and 26 of 33 go the right way. This missed our marks. r²SCAN+rVV10's adsorption energies of water and ammonia, with no vibrations, against 6 from thermal desorption off single faces of TiO2 and MgO: 24% off on average (our mark is 25%), and 5 are too large in size; the changes between them are 40% off (mark 50%), and 6 of 6 go the right way. This met our marks. r²SCAN+rVV10's surface energies with water, against 7 measured on powders: 62% off on average (our mark is 25%), and 0 are too large in size; the changes between them are 92% off (mark 50%), and 13 of 17 go the right way. This missed our marks. A search with twice the effort, from another seed, found a lower form, by over 0.02 J/m², in 3 of 34 films with an ending or moved ions that keep their phase. The largest gain was 0.09 J/m², or 8% of their mean surface energy. The records give the forms so found, but a film with no such start may have missed as much."], "members": [{"member": "n = 4", "r²SCAN+rVV10": -31.2, "r²SCAN": -64.2, "PBEsol": -103.1, "LDA": -131.3, "one-shot HSE06": -65.1}, {"member": "n = 7", "note": "Some of its molecules are on no cation, and its levels depend on how those are turned, so they aren't compared.", "r²SCAN+rVV10": -172.7, "r²SCAN": -187.4, "PBEsol": -236.2, "LDA": -325.0, "one-shot HSE06": -173.1}], "agreement": {"margin": 3.0, "all methods": {"on_each_member's_sign": {"agree": 2, "disagree": 0}, "on_each_pair's_order": {"agree": 1, "disagree": 0}}, "r²SCAN against r²SCAN+rVV10": {"on_each_member's_sign": {"agree": 2, "disagree": 0}, "on_each_pair's_order": {"agree": 1, "disagree": 0}, "mean_difference": -23.9, "mean_absolute_difference_as_percent_of_the_mean_size": 23.4, "mean_absolute_difference_in_changes_between_members_as_percent_of_their_mean_size": 12.9}, "PBEsol against r²SCAN+rVV10": {"on_each_member's_sign": {"agree": 2, "disagree": 0}, "on_each_pair's_order": {"agree": 1, "disagree": 0}, "mean_difference": -67.7, "mean_absolute_difference_as_percent_of_the_mean_size": 66.4, "mean_absolute_difference_in_changes_between_members_as_percent_of_their_mean_size": 5.9}, "LDA against r²SCAN+rVV10": {"on_each_member's_sign": {"agree": 2, "disagree": 0}, "on_each_pair's_order": {"agree": 1, "disagree": 0}, "mean_difference": -126.0, "mean_absolute_difference_as_percent_of_the_mean_size": 123.8, "mean_absolute_difference_in_changes_between_members_as_percent_of_their_mean_size": 36.9}, "one-shot HSE06 against r²SCAN+rVV10": {"on_each_member's_sign": {"agree": 2, "disagree": 0}, "on_each_pair's_order": {"agree": 1, "disagree": 0}, "mean_difference": -17.1, "mean_absolute_difference_as_percent_of_the_mean_size": 16.8, "mean_absolute_difference_in_changes_between_members_as_percent_of_their_mean_size": 23.7}}}, {"quantity": "the energy of the change from the bare film, against free H2O at 0 K, in eV for each (H2O taken up)", "methods_and_checks": ["Single points, in VASP unless another code is named, on r²SCAN+rVV10 structures that the learned potential PET-MAD searched, at 0 K with static nuclei. One-shot HSE06 is HSE06's energy and levels on r²SCAN+rVV10's orbitals, without self-consistency. r²SCAN+rVV10's adsorption energies of water, with no vibrations, against 10 heats measured on oxides' powders: 39% off on average (our mark is 25%), and 10 are too large in size; the changes between them are 59% off (mark 50%), and 26 of 33 go the right way. This missed our marks. r²SCAN+rVV10's adsorption energies of water and ammonia, with no vibrations, against 6 from thermal desorption off single faces of TiO2 and MgO: 24% off on average (our mark is 25%), and 5 are too large in size; the changes between them are 40% off (mark 50%), and 6 of 6 go the right way. This met our marks. r²SCAN+rVV10's surface energies with water, against 7 measured on powders: 62% off on average (our mark is 25%), and 0 are too large in size; the changes between them are 92% off (mark 50%), and 13 of 17 go the right way. This missed our marks. A search with twice the effort, from another seed, found a lower form, by over 0.02 J/m², in 3 of 34 films with an ending or moved ions that keep their phase. The largest gain was 0.09 J/m², or 8% of their mean surface energy. The records give the forms so found, but a film with no such start may have missed as much."], "members": [{"member": "n = 4", "r²SCAN+rVV10": -1.322, "r²SCAN": -1.172, "PBEsol": -1.142, "LDA": -1.496, "one-shot HSE06": -0.96}, {"member": "n = 7", "note": "Some of its molecules are on no cation, and its levels depend on how those are turned, so they aren't compared.", "r²SCAN+rVV10": -1.079, "r²SCAN": -0.951, "PBEsol": -0.957, "LDA": -1.298, "one-shot HSE06": -0.795}], "agreement": {"margin": 0.03, "all methods": {"on_each_member's_sign": {"agree": 2, "disagree": 0}, "on_each_pair's_order": {"agree": 1, "disagree": 0}}, "r²SCAN against r²SCAN+rVV10": {"on_each_member's_sign": {"agree": 2, "disagree": 0}, "on_each_pair's_order": {"agree": 1, "disagree": 0}, "mean_difference": 0.139, "mean_absolute_difference_as_percent_of_the_mean_size": 11.6, "mean_absolute_difference_in_changes_between_members_as_percent_of_their_mean_size": 9.1}, "PBEsol against r²SCAN+rVV10": {"on_each_member's_sign": {"agree": 2, "disagree": 0}, "on_each_pair's_order": {"agree": 1, "disagree": 0}, "mean_difference": 0.151, "mean_absolute_difference_as_percent_of_the_mean_size": 12.6, "mean_absolute_difference_in_changes_between_members_as_percent_of_their_mean_size": 23.9}, "LDA against r²SCAN+rVV10": {"on_each_member's_sign": {"agree": 2, "disagree": 0}, "on_each_pair's_order": {"agree": 1, "disagree": 0}, "mean_difference": -0.197, "mean_absolute_difference_as_percent_of_the_mean_size": 16.4, "mean_absolute_difference_in_changes_between_members_as_percent_of_their_mean_size": 18.5}, "one-shot HSE06 against r²SCAN+rVV10": {"on_each_member's_sign": {"agree": 2, "disagree": 0}, "on_each_pair's_order": {"agree": 1, "disagree": 0}, "mean_difference": 0.323, "mean_absolute_difference_as_percent_of_the_mean_size": 26.9, "mean_absolute_difference_in_changes_between_members_as_percent_of_their_mean_size": 32.1}}}, {"quantity": "the mean surface stress, in N/m", "methods_and_checks": ["Single points, in VASP unless another code is named, on r²SCAN+rVV10 structures that the learned potential PET-MAD searched, at 0 K with static nuclei. One-shot HSE06 is HSE06's energy and levels on r²SCAN+rVV10's orbitals, without self-consistency. It hasn't been checked against measurements. A search with twice the effort, from another seed, found a lower form, by over 0.02 J/m², in 3 of 34 films with an ending or moved ions that keep their phase. The largest gain was 0.09 J/m², or 8% of their mean surface energy. The records give the forms so found, but a film with no such start may have missed as much."], "members": [{"member": "n = 4", "r²SCAN+rVV10": 0.86}, {"member": "n = 7", "note": "Some of its molecules are on no cation, and its levels depend on how those are turned, so they aren't compared.", "r²SCAN+rVV10": 0.27}]}]}